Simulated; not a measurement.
{"formula": "Mg2Pb", "space_group": "Fm-3m", "property": "band gap under pressure", "method": {"name": "r²SCAN, from cells of slightly less and more volume with the shape and atoms relaxed, at 0 K", "program": "dft", "known_error": "In our tests of r²SCAN on nine mostly stiff crystals without moments, the gap's dE/d ln V was on average 1.0 eV from the measured one and its dE/dP 7 meV per GPa, though a soft crystal's error per GPa can be many times that."}, "notes": ["The remaining notes are on the crystal's structure and ground state.", "Without spin–orbit coupling, the gap in r²SCAN of a compound of Pb, Bi or Po can be far wider than the real one, as it is in PbTe and Bi₂Te₃.", "With spin–orbit coupling a gap in r²SCAN is usually too narrow, so it needn't be nearer the real one than the gap without."], "caution": "Some of these results are doubtful; see the notes after them.", "structure": {"cell": {"a": 6.83}, "sites": [["Mg", "8c", 0.25, 0.25, 0.25], ["Pb", "4a", 0, 0, 0]], "relaxed_in": "r²SCAN", "starting_structure": "a measured one from the Crystallography Open Database"}, "values": {"gap_slope_with_pressure_meV_per_GPa": null, "gap_slope_with_log_volume_eV": null, "least_direct_gap_slope_with_log_volume_eV": -5.52, "hydrostatic_bulk_modulus_GPa": 42.2}, "measured": ["Measured: bulk modulus 38.6 GPa (Voigt average from measured stiffnesses)."], "ground_state": {"method": "r²SCAN", "program": "dft", "energy_above_hull_meV_per_atom": 0, "band_gap_eV": 0.26, "band_gap_with_spin_orbit_eV": 0.0, "magnetic_order": "none"}, "notes_on_the_results": {"notes": ["With 1% less and more volume (steps of 0.01 in ln V), and the shape and atoms relaxed, the pressure changes by +0.43 and −0.41 GPa, which is a bulk modulus of 42.2 GPa.", "The r²SCAN gap changes by 0 meV when squeezed and by −24 meV when stretched. Those make no single slope. The squeezed side alone gives a dE/d ln V of −0.04 eV and the stretched side −2.41, and neither counts as a result.", "The least direct gap changes by +55 meV when squeezed and by −55 meV when stretched, so its dE/d ln V is −5.52 eV and its dE/dP is 130.7 meV per GPa.", "Spin–orbit coupling closes the gap in r²SCAN, so these values, which leave it out, may be far off."]}, "run_times": {"this_property": ["r²SCAN relaxation in a fixed cell, 3 runs (3 atoms, 8×8×8 k-mesh, 1 step): 5 s each on 4 vCPUs (AMD EPYC), summing to 15 s.", "r²SCAN single point with band energies, 2 runs (3 atoms, 7×7×7 k-mesh, bands at 68 k-points): 4 to 5 s each on 4 vCPUs (AMD EPYC).", "Together these used 96 vCPU-seconds."]}}